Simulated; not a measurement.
{"formula": "K2PuHfTe4", "space_group": "P2/m", "property": "Bader charges", "method": {"name": "r²SCAN+rVV10, with Bader's analysis of the density", "program": "our DFT code", "known_error": "In our tests on over 100 crystals, our DFT code's and VASP's mean charges of an element differed by 0.01 e in the median, and by about 0.3 e at most, in perchlorates, where our DFT code's match a calculation with all the electrons."}, "notes": ["A Bader charge is not an oxidation state: in a salt it's usually smaller, and in an alloy it also counts how the atoms share the space.", "Our own script averages the atoms' charges, and gives any maximum of the density on a bond between two like atoms of a non-metal or metalloid to those atoms.", "Electrons between the atoms, as in an electride, count as an atom's unless the density has a maximum there.", "The values leave out spin–orbit coupling.", "The remaining notes are on the crystal's structure and ground state.", "A partly filled 5f shell has several states in r²SCAN, and a calculation can end in one that is up to 0.1 eV per atom above the lowest, with another gap and another ranking of the magnetic orders. In our tests, r²SCAN's volumes for metals with moments on plutonium ran from 6% too small to 10% too large.", "The ground state's moments on plutonium are the spins alone, without the orbital moments that spin–orbit coupling brings. The real moments on plutonium, and their order, may be quite different, and in many such metals they vanish.", "DFT can miss strong correlation in the 5f bands of plutonium, so the real states at the Fermi level may be quite different.", "r²SCAN+rVV10 can give a metal moments that are too large, or that the real one lacks, and can choose the wrong order."], "values": {"mean_charges_e": {"K": 0.78, "Pu": 1.47, "Hf": 1.79, "Te": -1.21}, "mean_basin_volumes_Å3": {"K": 22.1, "Pu": 23.5, "Hf": 16.4, "Te": 46.3}}, "structure": {"cell": {"a": 7.604, "b": 4.337, "c": 8.525, "beta": 106.76}, "sites": [["K", "1a", 0, 0, 0], ["K", "1e", 0.5, 0.5, 0], ["Pu", "1f", 0, 0.5, 0.5], ["Hf", "1g", 0.5, 0, 0.5], ["Te", "2m", 0.2585, 0, 0.7138], ["Te", "2n", 0.2839, 0.5, 0.2959]], "relaxed_in": "r²SCAN+rVV10", "starting_structure": "a calculated one from the Alexandria database"}, "ground_state": {"method": "r²SCAN+rVV10", "program": "our DFT code", "energy_above_hull_meV_per_atom": 25, "magnetic_order": "ferromagnetic"}, "run_times": {"this_property": ["Our DFT code, r²SCAN+rVV10 single point with Bader charges (8 atoms, 336 k-points, spin-polarised): 2.3 min on 16 vCPUs (Intel Xeon)."]}}